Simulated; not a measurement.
{"formula": "LaAu5Al2", "space_group": "Immm", "property": "relaxed structure and formation energy", "method": {"name": "r²SCAN", "program": "our DFT code", "known_error": "On alloys and other crystals with few anions or none in our tests, it missed measured formation enthalpies by 0.05 eV per atom and volumes by 1.5% on average. Its competing phases and elements may have used any of our builds. Put on one zero, their energies agreed within 0.13 meV per atom in nine of ten, but about one magnetic run in fifty ended in another state."}, "notes": ["A learned potential took the relaxation's first steps, and DFT finished it. No distortion of lower symmetry was looked for, except any that an order of spins or orbitals brings, so the crystal may be unstable against one.", "The values with spin–orbit coupling rest on a further run, with no atom moved. All the others leave it out. In our tests on six compounds, our DFT code and VASP differed by 0.01 eV per atom on average in the coupling's effect on the formation energy.", "The hull is built from a list of measured and predicted phases of these elements, in the same method. Most of those were relaxed by a learned potential and then loosely by DFT, which in a few left the potential's cell as it was.", "In our tests the cohesive energies of 22 transition metals missed by 0.4 eV per atom on average, and a compound carries its elements' errors in proportion.", "The states at the Fermi level are averaged over about 0.1 eV.", "A label such as Au1 counts that element's sites, in the structure's order.", "The formation energy is relative to double hcp La, fcc Au and fcc Al.", "Our list of phases has no other structure of this formula, so none was compared."], "values": {"formation_energy_eV_per_atom": -0.573, "energy_above_hull_meV_per_atom": 52, "cohesive_energy_eV_per_atom": 4.1, "band_gap_eV": 0.0, "states_at_fermi_level_per_eV_per_atom": 0.36, "unenhanced_sommerfeld_coefficient_mJ_per_K2_per_mol_of_atoms": 0.86, "density_g_per_cm3": 12.24, "volume_Å3_per_atom": 19.97, "magnetic_order": "none", "formation_energy_with_spin_orbit_eV_per_atom": -0.589, "band_gap_with_spin_orbit_eV": 0.0, "states_at_fermi_level_with_spin_orbit_per_eV_per_atom": 0.36, "dimensions_of_bonding": 3, "is_polar": false, "nearest_neighbours_Å": {"Au–Al": 2.48, "La–Au": 3.34}, "neighbours": {"La": "10 Au (8 at 3.34 and 2 at 3.57 Å) and 4 Al at 3.47 Å", "Au1": "2 Al at 2.56 Å (180° apart), 8 Au at 2.95 Å and 2 La at 3.57 Å [cuboctahedron]", "Au2": "3 Al (1 at 2.48 and 2 at 2.76 Å), 6 Au at 2.89 to 3.22 Å and 2 La at 3.34 Å", "Al": "7 Au (2 at 2.48, 1 at 2.56 and 4 at 2.76 Å) and 2 La at 3.47 Å"}, "lowest_mixture_of_other_formulas": [{"formula": "La2Au9Al3", "space_group": "C2/c", "share_of_atoms": 0.656, "formation_energy_eV_per_atom": -0.654, "structure_is_from": "Alexandria"}, {"formula": "Au7Al4", "space_group": "P2_1/m", "share_of_atoms": 0.172, "formation_energy_eV_per_atom": -0.349, "structure_is_from": "our own calculations"}, {"formula": "La2Au6Al3", "space_group": "R-3c", "share_of_atoms": 0.172, "formation_energy_eV_per_atom": -0.79, "structure_is_by_analogy": true}], "energy_above_that_mixture_meV_per_atom": 52}, "structure": {"cell": {"a": 4.199, "b": 7.142, "c": 10.654}, "sites": [["La", "2a", 0, 0, 0], ["Au", "2d", 0.5, 0, 0.5], ["Au", "8l", 0, 0.202, 0.3603], ["Al", "4j", 0.5, 0, 0.2597]], "relaxed_in": "r²SCAN", "before_relaxation": {"source": "a calculated one from the Alexandria database", "space_group": "Immm", "cell": {"a": 4.203, "b": 7.224, "c": 10.752}, "sites": [["La", "2a", 0, 0, 0], ["Au", "2d", 0.5, 0, 0.5], ["Au", "8l", 0, 0.2041, 0.3611], ["Al", "4j", 0.5, 0, 0.2597]]}}, "notes_on_the_results": {"notes": ["No lower state came from starting with parallel spins."]}, "run_times": {"relaxation_and_ground_state": ["The learned potential PET-MAD, first guess at the structure, which DFT may not use (8 atoms): 16 s on 4 vCPUs (AMD EPYC).", "Our DFT code, r²SCAN single point, 5 runs (8 atoms): from 12 s (72 k-points, spin-polarised) to 19 s (288 k-points, spin-polarised, light settings) on 4 vCPUs (AMD EPYC), summing to 82 s.", "Our DFT code, r²SCAN relaxation (8 atoms, 288 k-points, 6 steps): 13 s on 16 vCPUs (AMD EPYC).", "Our DFT code, r²SCAN single point with band energies (8 atoms, 288 k-points, bands at 244 k-points): 11 s on 16 vCPUs (AMD EPYC).", "Our DFT code, r²SCAN single point with density of states (8 atoms, 135 k-points, 1,080-point k-mesh for the density of states): 11 s on 16 vCPUs (Intel Xeon).", "Our DFT code, r²SCAN+SOC single point with density of states (8 atoms, 135 k-points, 1,080-point k-mesh for the density of states): 26 s on 16 vCPUs (AMD EPYC).", "Together these used 23 vCPU-minutes."]}}